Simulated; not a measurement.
{"formula": "SbSI", "space_group": "Pnma", "property": "an insulator's optical gap, which is its quasiparticle gap less the exciton's binding", "method": {"name": "G₀W₀ with the Wannier–Mott model, starting from the crystal as relaxed in r²SCAN+rVV10", "program": "dft", "as_run": ["Optical gap by G₀W₀, with the Wannier–Mott model in place of the Bethe–Salpeter equation, in the DFT code, from r²SCAN's states on its structure from r²SCAN+rVV10. Spin–orbit coupling, phonons and the ions' screening are left out."], "by_quantity": ["optical gap: G₀W₀ and the Wannier–Mott model, for the lowest exciton, which may be dark or indirect; estimated for the indirect exciton, with the direct one at 2.51 eV, and with the binding by the Wannier–Mott model"], "in_general": "The lowest singlet exciton's binding energy is taken off G₀W₀'s gap from r²SCAN, which copper can make 1 eV too low. Spin–orbit coupling, phonons and the ions' screening are left out. The result missed 45 measured optical gaps above 3 eV by 0.4 eV on average, against HSE06's 0.8. It was 0.3 eV too high in d⁰ and f⁰ oxides under 5 eV, probably partly because our basis is incomplete, and averaged 0.3 too low above 5 eV. The DFT code calculates the quasiparticle levels and solves the equation. Our own scripts extrapolate both in k-points and basis, subtract the binding from the gap, and use the Wannier–Mott formula for an exciton that is too wide.", "caveats": ["No parameter was fitted to measurement, but r²SCAN is G₀W₀'s usual start here because it came nearest to measured gaps in tests, which may have included this crystal."]}, "notes": ["Optical gap by G₀W₀, with the Wannier–Mott model in place of the Bethe–Salpeter equation, in the DFT code, from r²SCAN's states on its structure from r²SCAN+rVV10. Spin–orbit coupling, phonons and the ions' screening are left out."], "caution": "Some of these results are doubtful; see the notes after them.", "structure": {"cell": {"a": 8.633, "b": 4.087, "c": 10.227}, "sites": [["Sb", "4c", 0.1176, 0.25, 0.1238], ["S", "4c", 0.346, 0.25, 0.4548], ["I", "4c", 0.0088, 0.25, 0.6731]], "relaxed_in": "r²SCAN+rVV10", "starting_structure": "a measured one from the Crystallography Open Database"}, "values": {"optical_gap_by_G₀W₀_and_the_Wannier–Mott_model_in_eV": "2.42 (estimated for the indirect exciton, with the direct one at 2.51 eV, and with the binding by the Wannier–Mott model)", "energy_of_the_lowest_direct_exciton_by_G₀W₀_and_the_Wannier–Mott_model_in_eV": 2.51, "excess_of_the_least_direct_gap_over_the_band_gap_by_G₀W₀_before_the_exciton_in_eV": 0.1, "binding_energy_of_the_exciton_that_the_optical_gap_counts_in_eV": "0.06 (by the Wannier–Mott model)", "band_gap_by_G₀W₀_before_the_exciton_in_eV": 2.48, "is_found_to_have_a_dark_or_weak_lowest_exciton_with_no_bright_line_within_0.4_eV_(counted_as_no_if_its_brightness_isn't_calculated)": false}, "notes_on_the_results": {"notes": ["Band gap by G₀W₀: 2.48 eV, indirect, from a point near k = (0, 0.2, 0) to a point near k = (0.3, 0, 0.44). The least direct gap is 2.57 eV, at a point near k = (0.21, 0, 0.38). Here k is in the reciprocal axes of the conventional cell.", "The exciton is too wide for the equation's k-meshes, so its binding there isn't settled. The Wannier–Mott model stands in, with r²SCAN's masses and an electronic permittivity of 9.05 by perturbation theory. It gives a binding energy of 0.06 eV. The exciton's brightness isn't calculated.", "Optical gap: 2.42 eV, with a numerical error of about 0.07 eV. That is an estimate of the indirect exciton's energy. Only the direct exciton is calculated, which lies at 2.51 eV, and the indirect one is taken to be bound as strongly. Light makes an indirect exciton only with a phonon, so absorption begins weakly.", "Spin–orbit coupling narrows r²SCAN's gap by 0.23 eV, which isn't included."], "on_the_method": {"caveats": ["The exciton is too wide for the equation's k-meshes, so its binding there isn't settled. The Wannier–Mott model stands in, with r²SCAN's masses and an electronic permittivity of 9.05 by perturbation theory. It gives a binding energy of 0.06 eV.", "Optical gap: 2.42 eV, with a numerical error of about 0.07 eV. That is an estimate of the indirect exciton's energy."], "uncertainty_of_the_calculation": {"optical gap": "0.07 eV"}}}, "run_times": {"this_calculation": ["G₀W₀@r²SCAN quasiparticle energies with their ground state, 4 runs (12 atoms): from 2.1 min (2 k-points, 895 bands, 100 eV screening cutoff) to 15 min (2 k-points, 1,825 bands, 165 eV screening cutoff) on 4 vCPUs, summing to 35 min.", "G₀W₀@r²SCAN quasiparticle energies with their ground state, 2 runs (12 atoms): 7.2 min (20 k-points, 895 bands, 100 eV screening cutoff) and 41 min (2 k-points, 3,523 bands, 260 eV screening cutoff) on 16 vCPUs.", "r²SCAN+rVV10 single point with band energies (12 atoms, 36 k-points, bands at 8 k-points): 11 s on 4 vCPUs (AMD EPYC).", "r²SCAN single point, 2 runs (12 atoms): 10 s (36 k-points) and 28 s (120 k-points) on 4 vCPUs (Intel Xeon).", "r²SCAN single point with band energies, 3 runs (12 atoms): from 13 s (120 k-points, bands at 53 k-points) to 16 s (36 k-points, bands at 65 k-points) on 16 vCPUs, summing to 44 s.", "r²SCAN single point with band energies, 7 runs (12 atoms): from 6 s (36 k-points, bands at 3 k-points) to 33 s (36 k-points, bands at 37 k-points) on 4 vCPUs, summing to 2.6 min.", "r²SCAN DFPT permittivity and Born charges with their ground state (12 atoms, 72 k-points, 672-point k-mesh for the field's response in a reduced basis): 6.1 min on 16 vCPUs (AMD EPYC).", "BSE@r²SCAN singlet and triplet excitons with their ground state and RPA screening, 4 runs (12 atoms, 12 valence and 6 conduction bands, 290 empty bands in the screening, 50 eV screening cutoff): from 35 s (20 k-points) to 4.5 min (96 k-points) on 16 vCPUs, summing to 7.5 min.", "r²SCAN+SOC single point with band energies (12 atoms, 36 k-points, with a search for the band edges over many further k-points): 15 min on 16 vCPUs (AMD EPYC).", "Together these used 23 vCPU-hours."]}}